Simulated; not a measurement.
{"formula": "Hf2In", "space_group": "I4/mmm", "property": "surface energy and work function", "of": {"face": "(1 0 1)", "termination": "half a plane of In, with Hf at 0.99 Å beneath it as cut"}, "method": {"name": "r²SCAN on a slab", "program": "dft", "known_error": "In our r²SCAN tests, work functions were 0.2 eV too low on average and up to 0.7 (37 faces of 16 crystals), and five elements' mean surface energies within 21% of measurement; compounds' are untested."}, "notes": ["The surface stress is rough: in our test on one face of a metal, it went from 0.8 to 1.9 N/m with the mesh and the thickness.", "The cut leaves half of one plane on each side, and a face that ends in a whole plane can have very different values.", "The cut breaks 18.3 Hf–Hf (3.09 Å), 18.3 Hf–In (3.22 Å) and 4.6 In–In (3.09 Å) bonds per nm², for the two new faces together.", "The slab is bare and stoichiometric. A learned potential (PET-OMat) chose its cut and starting positions, from which r²SCAN relaxed it. A reconstruction may have been missed, and no other thickness was tried.", "The values leave out spin–orbit coupling."], "values": {"surface_energy_J_per_m2": 1.75, "work_function_eV": 3.94, "tensile_surface_stress_averaged_over_directions_N_per_m": 1.1, "outer_atoms_move_out_from_slab_middle_A": {"In": -0.09}}, "structure": {"cell": {"a": 3.091, "c": 13.8}, "sites": [["Hf", "4e", 0, 0, 0.329], ["In", "2a", 0, 0, 0]], "relaxed_in": "r²SCAN", "starting_structure": "a guess, made by putting other elements into another crystal's structure, and relaxing or resizing it with learned potentials", "slab": {"atoms": 30, "thickness_A": 15.1, "surface_cell": {"a": 3.09, "b": 14.14, "gamma": 90.0}}}, "ground_state": {"method": "r²SCAN", "program": "dft", "energy_above_hull_meV_per_atom": 0, "magnetic_order": "none"}, "notes_on_the_results": {"notes": ["Another cut of this face gives 1.78 J/m²."]}, "run_times": {"this_property": ["The learned potential PET-OMat, first guess at the structure, which DFT may not use (3 atoms): 19 s on 4 vCPUs (Intel Xeon).", "The learned potential PET-OMat, screening and relaxations of candidate slabs, 3 runs (at most 112 atoms): from 18 s (1 face) to 92 s (13 faces) on 16 vCPUs, summing to 2.2 min.", "r²SCAN relaxation in a fixed cell, 3 runs (cell with vacuum): from 50 s (18 atoms, 60 k-points, 4 steps) to 77 s (30 atoms, 36 k-points, 6 steps) on 16 vCPUs (Intel Xeon), summing to 3.3 min.", "r²SCAN relaxation in a fixed cell (6 atoms, 144 k-points, cell with vacuum, 4 steps): 49 s on 4 vCPUs (Intel Xeon).", "r²SCAN single point, 3 runs (cell with vacuum): from 26 s (15 atoms, 144 k-points) to 4.0 min (30 atoms, 72 k-points) on 16 vCPUs, summing to 5.7 min.", "r²SCAN single point, 5 runs: from 65 s (6 atoms, 324 k-points, cell with vacuum) to 4.8 min (6 atoms, 1,584 k-points) on 4 vCPUs (Intel Xeon), summing to 11 min.", "Together these used 3.8 vCPU-hours.", "These runs were for 4 cuts of its faces together."]}}